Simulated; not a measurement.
{"formula": "Au5Zn4Sn", "space_group": "P4/mmm", "property": "orbital make-up of the electronic states", "method": {"name": "r²SCAN, with Löwdin's projections of the states", "program": "our DFT code", "known_error": "In our tests on 61 crystals, our DFT code and VASP agreed within 0.05 eV on a centre and 1 point on a share nine times in ten, but another choice of orbitals often changes a share by 10 to 60% of itself, and typically moves a centre by 0.1 eV, or by 0.3 for an early metal's d and 0.7 for a metal's p."}, "notes": ["Our DFT code projects the states on free atoms' orbitals, made orthogonal by Löwdin's method, and our own script averages over energy, so counts and shares are approximate.", "A shell's centre is the mean energy of the middle 80% of its filled states, over all its element's atoms, and its marks are the means around their 10% and 90% points. Its count includes its share of the bonds, so a formally empty shell has one too.", "In our tests against measurement (in arXiv:1505.05245 and arXiv:2007.11150), r²SCAN put the d states of Zn and Cd 1.6 to 3.2 eV too high.", "Energies are from the Fermi level, and states are counted down to −12 eV, or −17 for Zn 3d, Sn 5s and Sn 5p. A shell may have gaps between its marks, so its centre is a mean and needn't be a level. Weight in a distant band can pull a mark far out, and the centre too.", "Densities of states are of both spins, and are converged to about 5%, except beside narrow peaks and in dips. Those at the Fermi level are averaged over about 0.1 eV, so beside a steep edge they take in its tail.", "These states are calculated without spin–orbit coupling, which would split Au 5d and Sn 5p."], "caution": "Some of these results are doubtful; see the notes after them.", "values": {"filled_shells": {"Au 5d": {"electrons_per_atom": 9.8, "centre_eV": -5.16, "lower_mark_eV": -7.1, "upper_mark_eV": -3.8}, "Zn 3d": {"electrons_per_atom": 10.0, "centre_eV": -8.02, "lower_mark_eV": -8.4, "upper_mark_eV": -6.9}, "Sn 5s": {"electrons_per_atom": 1.7, "centre_eV": -6.84, "lower_mark_eV": -10.5, "upper_mark_eV": -1.5}, "Sn 5p": {"electrons_per_atom": 2.7, "centre_eV": -4.09, "lower_mark_eV": -8.4, "upper_mark_eV": -0.8}}, "states_at_the_fermi_level_per_eV_per_atom": 0.26, "mean_states_per_eV_per_atom_in_ranges_from_the_fermi_level": {"−1.5 to 0 eV": 0.26, "−0.3 to 0 eV": 0.23, "0 to 0.3 eV": 0.29, "0 to 1.5 eV": 0.29}, "shares_at_the_fermi_level_percent": {"Sn 5p": 14, "Au 5d": 11, "Sn 5s": 4, "Zn 3d": 1, "the rest": 70}, "states_at_the_fermi_level_per_eV_per_atom_of_its_element": {"Au 5d": 0.058, "Zn 3d": 0.005, "Sn 5s": 0.098, "Sn 5p": 0.36}}, "structure": {"cell": {"a": 3.226, "c": 16.19}, "sites": [["Au", "1a", 0, 0, 0], ["Au", "2g", 0, 0, 0.1867], ["Au", "2g", 0, 0, 0.3717], ["Zn", "2h", 0.5, 0.5, 0.0928], ["Zn", "2h", 0.5, 0.5, 0.2794], ["Sn", "1d", 0.5, 0.5, 0.5]], "relaxed_in": "r²SCAN", "starting_structure": "a calculated one from the Alexandria database"}, "ground_state": {"method": "r²SCAN", "program": "our DFT code", "energy_above_hull_meV_per_atom": 67, "magnetic_order": "none"}, "notes_on_the_results": {"notes": ["Within 1.5 eV of the Fermi level the density of states, per eV and atom and averaged over about 0.1 eV, is highest (0.31) at +0.50 eV. Within 1.5 eV of the Fermi level it is lowest (0.23) at −0.15 eV.", "The rest of the states lies in shells that aren't named, such as most elements' outer s, or in no orbital, as between the atoms. At the Fermi level it is so large that the named shells are a poor description. Most metals' empty p shells aren't projected on, so their neighbours' counts and shares take in part of that weight."]}, "run_times": {"this_property": ["Our DFT code, r²SCAN single point with density of states (10 atoms, 363 k-points, 1,600-point k-mesh for the density of states): 25 s on 16 vCPUs (Intel Xeon)."]}}